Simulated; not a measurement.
{"formula": "HoPt2In", "space_group": "P6_3/mmc", "property": "orbital make-up of the electronic states", "method": {"name": "r²SCAN, with Löwdin's projections of the states", "program": "our DFT code", "known_error": "In our tests on 61 crystals, our DFT code and VASP agreed within 0.05 eV on a centre and 1 point on a share nine times in ten, but another choice of orbitals often changes a share by 10 to 60% of itself, and typically moves a centre by 0.1 eV, or by 0.3 for an early metal's d and 0.7 for a metal's p."}, "notes": ["Our DFT code projects the states on free atoms' orbitals, made orthogonal by Löwdin's method, and our own script averages over energy, so counts and shares are approximate.", "A shell's centre is the mean energy of the middle 80% of its filled states, over all its element's atoms, and its marks are the means around their 10% and 90% points. Its count includes its share of the bonds, so a formally empty shell has one too.", "Energies are from the Fermi level, and states are counted down to −12 eV, or −17 for Ho 5d, In 5s and In 5p. A shell may have gaps between its marks, so its centre is a mean and needn't be a level. Weight in a distant band can pull a mark far out, and the centre too.", "Densities of states are of both spins, and are converged to about 5%, except beside narrow peaks and in dips. Those at the Fermi level are averaged over about 0.1 eV, so beside a steep edge they take in its tail.", "The rest of the states lies in shells that aren't named, such as most elements' outer s, or in no orbital, as between the atoms. Most metals' empty p shells aren't projected on, so their neighbours' counts and shares take in part of that weight.", "The d shell of Ho is wide enough to take in part of the neighbours' states, so its weight in the filled states and at the Fermi level can be too high.", "These states are calculated without spin–orbit coupling, which would split In 5p and Pt 5d.", "The remaining notes are on the crystal's structure and ground state.", "Ho is calculated as trivalent, with its 4f electrons held in the core, so their moment and levels are left out. Its PAW file is pslibrary's, regenerated with an added f projector that was set by agreement with VASP.", "The ground state's values with spin–orbit coupling are our DFT code's without it, plus the changes that VASP finds in r²SCAN, since our DFT code can't add it with our PAW files that hold 4f electrons in the core."], "structure": {"cell": {"a": 4.532, "c": 8.964}, "sites": [["Ho", "2c", "1/3", "2/3", 0.25], ["Pt", "4f", "1/3", "2/3", 0.5917], ["In", "2a", 0, 0, 0]], "relaxed_in": "r²SCAN", "starting_structure": "a calculated one from the Open Quantum Materials Database"}, "values": {"filled_shells": {"Ho 5d": {"electrons_per_atom": 2.0, "centre_eV": -2.96, "lower_mark_eV": -6.1, "upper_mark_eV": -0.5}, "Pt 5d": {"electrons_per_atom": 9.0, "centre_eV": -3.3, "lower_mark_eV": -4.9, "upper_mark_eV": -1.7}, "In 5s": {"electrons_per_atom": 1.2, "centre_eV": -6.33, "lower_mark_eV": -8.4, "upper_mark_eV": -1.4}, "In 5p": {"electrons_per_atom": 2.1, "centre_eV": -3.57, "lower_mark_eV": -6.2, "upper_mark_eV": -0.5}}, "states_at_the_fermi_level_per_eV_per_atom": 0.54, "mean_states_per_eV_per_atom_in_ranges_from_the_fermi_level": {"−1.5 to 0 eV": 0.46, "−0.3 to 0 eV": 0.42, "0 to 0.3 eV": 0.54, "0 to 1.5 eV": 0.4}, "shares_at_the_fermi_level_percent": {"In 5p": 36, "Ho 5d": 27, "Pt 5d": 21, "In 5s": 2, "the rest": 14}, "states_at_the_fermi_level_per_eV_per_atom_of_its_element": {"Ho 5d": 0.59, "Pt 5d": 0.23, "In 5s": 0.047, "In 5p": 0.77}}, "ground_state": {"method": "r²SCAN", "program": "our DFT code", "energy_above_hull_meV_per_atom": 0, "magnetic_order_without_4f_moments": "none"}, "notes_on_the_results": {"notes": ["Within 1.5 eV of the Fermi level the density of states, per eV and atom and averaged over about 0.1 eV, is highest (0.92) at the lower end of that range. Within 1.5 eV of the Fermi level it is lowest (0.16) at +0.95 eV."]}, "run_times": {"this_property": ["Our DFT code, r²SCAN single point with density of states (8 atoms, 324 k-points, 2,312-point k-mesh for the density of states): 41 s on 4 vCPUs (AMD EPYC)."]}}